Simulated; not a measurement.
{"formula": "Rb2Er2HfTe6", "space_group": "C2/m", "property": "relaxed structure and formation energy", "method": {"name": "r²SCAN+rVV10", "program": "our DFT code"}, "notes": ["A learned potential took the relaxation's first steps, and DFT finished it. No distortion of lower symmetry was looked for, except any that an order of spins or orbitals brings, so the crystal may be unstable against one.", "The values with spin–orbit coupling rest on a further run, with no atom moved. All the others leave it out. In our tests on six compounds, our DFT code and VASP differed by 0.01 eV per atom on average in the coupling's effect on the formation energy.", "The hull is built from a list of measured and predicted phases of these elements, in the same method. Most of those were relaxed by a learned potential and then loosely by DFT, which in a few left the potential's cell as it was.", "A label such as Te1 counts that element's sites, in the structure's order.", "The formation energy is relative to bcc Rb, hcp Er (taken without spin, though weak 5d moments would lower that metal by about 20 meV per atom in r²SCAN with 4f frozen), hcp Hf and trigonal Te.", "Our list of phases has no other structure of this formula, so none was compared.", "Er is calculated as trivalent, with its 4f electrons held in the core, so their moment and levels are left out. Its PAW file is pslibrary's, regenerated with an added f projector that was set by agreement with VASP.", "Holding 4f in the core leaves false steps in formation energy from one lanthanide to the next. The energy above the hull mostly cancels these steps. A frozen 4f shell overstates the lanthanides' contraction. In our r²SCAN tests against measured cells, insulators' volumes were typically 2% too large with Pr or Nd and 1 to 2% too small with Dy to Tm, against 0.5% too large with Y, La or Lu.", "Without spin–orbit coupling, a narrow gap in r²SCAN+rVV10 of a compound of Sb, Te, Hg or Tl can be too wide as well as too narrow.", "With spin–orbit coupling a gap in r²SCAN+rVV10 is usually too narrow, so it needn't be nearer the real one than the gap without.", "Its values with spin–orbit coupling are our DFT code's without it, plus the changes that VASP finds in r²SCAN, since our DFT code can't add it with our PAW files that hold 4f electrons in the core."], "structure": {"cell": {"a": 7.43, "b": 12.837, "c": 8.996, "beta": 106.72}, "sites": [["Rb", "4g", 0, 0.1711, 0], ["Er", "4h", 0, 0.332, 0.5], ["Hf", "2c", 0, 0, 0.5], ["Te", "4i", 0.2535, 0, 0.3047], ["Te", "8j", 0.2303, 0.1581, 0.6974]], "relaxed_in": "r²SCAN+rVV10", "before_relaxation": {"source": "a calculated one from the Alexandria database", "space_group": "C2/m", "cell": {"a": 7.504, "b": 12.943, "c": 9.164, "beta": 106.53}, "sites": [["Rb", "4g", 0, 0.1707, 0], ["Er", "4h", 0, 0.332, 0.5], ["Hf", "2c", 0, 0, 0.5], ["Te", "4i", 0.2529, 0, 0.3076], ["Te", "8j", 0.2286, 0.1581, 0.6946]]}}, "values": {"formation_energy_eV_per_atom": -1.434, "energy_above_hull_meV_per_atom": 19, "band_gap_eV": 1.09, "gap_is_direct": false, "least_direct_gap_eV": 1.57, "density_g_per_cm3": 5.86, "volume_Å3_per_atom": 37.35, "magnetic_order_without_4f_moments": "none", "formation_energy_with_spin_orbit_eV_per_atom": -1.42, "band_gap_with_spin_orbit_eV": 0.77, "least_direct_gap_with_spin_orbit_eV": 1.21, "dimensions_of_bonding": 3, "is_polar": false, "nearest_neighbours_Å": {"Hf–Te": 2.91, "Er–Te": 3.04, "Rb–Te": 3.59}, "neighbours": {"Rb": "6 Te (2 at 3.59, 2 at 3.61 and 2 at 3.62 Å)", "Er": "6 Te (4 at 3.04 and 2 at 3.05 Å) [ErTe₆ octahedron, angles 85 to 93°]", "Hf": "6 Te (4 at 2.91 and 2 at 2.92 Å) [HfTe₆ octahedron]", "Te1": "1 Hf at 2.92 Å, 2 Er at 3.04 Å and 2 Rb at 3.59 Å", "Te2": "1 Hf at 2.91 Å, 2 Er at 3.04 and 3.05 Å and 2 Rb at 3.61 and 3.62 Å"}, "lowest_mixture_of_other_formulas": [{"formula": "RbErTe2", "space_group": "R-3m", "share_of_atoms": 0.727, "formation_energy_eV_per_atom": -1.63, "structure_is_by_analogy": true}, {"formula": "HfTe2", "space_group": "P-3m1", "share_of_atoms": 0.273, "formation_energy_eV_per_atom": -0.981, "structure_is_from": "the Materials Project"}], "energy_above_that_mixture_meV_per_atom": 19}, "notes_on_the_results": {"notes": ["Through its 6 Te, Er shares edges with 3 Er and 3 Hf. Through its 6 Te, Hf shares edges with 6 Er. That count leaves out Rb.", "No moments survive from a start with parallel spins.", "The band gap is indirect, from Γ to the zone-boundary point k = (0, 1, 0). The least direct gap lies at Γ. Here k is in the reciprocal axes of the conventional cell.", "In VASP's r²SCAN, the gap with spin–orbit coupling is 0.78 eV, against 1.10 eV without it. Its band edges weren't searched for again with spin–orbit coupling, so its gap with that may be too wide."], "on_the_method": {"known_error": "On compounds with a large volume per atom in our tests, it missed measured formation enthalpies by 0.06 eV per atom and volumes by 1.7% on average. Its competing phases and elements may have used any of our builds. Put on one zero, their energies agreed within 0.13 meV per atom in nine of ten, but about one magnetic run in fifty ended in another state."}}, "run_times": {"relaxation_and_ground_state": ["The learned potential PET-OMat, first guess at the structure, which DFT may not use (11 atoms): 7 s on 4 vCPUs (Intel Xeon).", "Our DFT code, r²SCAN+rVV10 single point (11 atoms, 3×3×3 k-mesh, spin-polarised): 38 s on 4 vCPUs (Intel Xeon).", "Our DFT code, r²SCAN+rVV10 relaxation, 2 runs (11 atoms): 16 s (100 k-points, 2 steps) and 21 s (3×3×3 k-mesh, 6 steps) on 16 vCPUs (Intel Xeon).", "Our DFT code, r²SCAN+rVV10 single point with band energies (11 atoms, 3×3×3 k-mesh, bands at 77 k-points): 8 s on 16 vCPUs (AMD EPYC).", "Our DFT code, r²SCAN+rVV10 single point with band energies (11 atoms, 3×3×3 k-mesh, bands at 20 k-points): 34 s on 4 vCPUs (Intel Xeon)."]}}